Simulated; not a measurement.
{"formula": "NiPt12In3", "space_group": "P4/mmm", "property": "electric field gradients and quadrupole couplings", "method": {"name": "r²SCAN", "program": "our DFT code", "known_error": "These runs use our DFT code's usual PAW data, as the ground state did."}, "notes": ["The gradients are for atoms at rest. Vzz is the tensor's principal value of largest size. A coupling is the size of eQVzz/h, for the isotope's tabulated quadrupole moment Q (Stone, IAEA, INDC(NDS)-0833, 2021). A site's number counts its element's sites in the structure's order.", "Spin–orbit coupling is left out, which can move the gradients at and beside Pt and In. In our tests it moved some heavy elements' by next to nothing, and Bi's in Bi₂Se₃ by over half.", "The remaining notes are on the crystal's structure and ground state.", "r²SCAN can give a metal moments that are too large, or that the real one lacks, and can choose the wrong order."], "caution": "Some of these results are doubtful; see the notes after them.", "values": {"sites": {"Ni": {"Vzz_1e21_V_per_m2": -2.23, "asymmetry": 0.53, "isotope": "61Ni", "quadrupole_coupling_size_MHz": 8.73, "highest_NQR_line_MHz": 4.56}, "Pt1": {"Vzz_1e21_V_per_m2": -6.24, "asymmetry": 0.16, "Vzz_axis": "along c"}, "Pt2": {"Vzz_1e21_V_per_m2": -9.59, "asymmetry": 0.01, "Vzz_axis": "along c"}, "Pt3": {"Vzz_1e21_V_per_m2": -10.1, "asymmetry": 0.16, "Vzz_axis": "along c"}, "Pt4": {"Vzz_1e21_V_per_m2": -8.52, "asymmetry": 0.09, "Vzz_axis": "at right angles to c"}, "Pt5": {"Vzz_1e21_V_per_m2": -10.9, "asymmetry": 0.08, "Vzz_axis": "at right angles to c"}, "In1": {"Vzz_1e21_V_per_m2": null}, "In2": {"Vzz_1e21_V_per_m2": -0.67, "asymmetry": 0.1, "isotope": "115In", "quadrupole_coupling_size_MHz": 12.5, "highest_NQR_line_MHz": 2.09}}}, "structure": {"cell": {"a": 3.989, "c": 15.832}, "sites": [["Ni", "1a", 0, 0, 0], ["Pt", "1c", 0.5, 0.5, 0], ["Pt", "1d", 0.5, 0.5, 0.5], ["Pt", "2h", 0.5, 0.5, 0.2442], ["Pt", "4i", 0, 0.5, 0.1161], ["Pt", "4i", 0, 0.5, 0.3722], ["In", "1b", 0, 0, 0.5], ["In", "2g", 0, 0, 0.2448]], "relaxed_in": "r²SCAN", "starting_structure": "a calculated one from the Alexandria database"}, "ground_state": {"method": "r²SCAN", "program": "our DFT code", "energy_above_hull_meV_per_atom": 17, "magnetic_order": "antiferromagnetic"}, "notes_on_the_results": {"notes": ["In 10²¹ V/m², Vzz comes out as −0.31 (asymmetry 0.18) at In1. That isn't given as a value, since it changes much with the k-points.", "At Pt1, a coarser mesh of k-points changes the gradient by 9%.", "By Löwdin's projections in our DFT code, Pt2's d orbitals hold 9.02 electrons, and dxy + dx²−y² − (dxz + dyz)/2 − dz² is +0.06, with z along the axis of Vzz; Pt3's d orbitals hold 9.03 electrons, and dxy + dx²−y² − (dxz + dyz)/2 − dz² is +0.05, with z along the axis of Vzz; Pt5's d orbitals hold 9.02 electrons, and dxy + dx²−y² − (dxz + dyz)/2 − dz² is +0.05, with z along the axis of Vzz. These counts move charge from anions to cations, so they compare only between sites with like neighbours, and to about 0.03 electron. A positive imbalance makes Vzz more positive, but uneven p orbitals, which aren't counted, often outweigh it.", "The gradient at Pt1, Pt2, Pt3, Pt4 and Pt5 is what is left of large parts that cancel.", "The gradient at Ni is less sure than the known error says. In our repeats of gradients over 0.3 × 10²¹ V/m² that passed our other checks, our DFT code's and VASP's sizes differed by over a quarter at 17 of 48 sites of Ni, against 4% of the sites of most other elements.", "At Ni and In2, a coarser mesh of k-points may change the gradient by up to a quarter, or by 0.04 × 10²¹ V/m² where it is small.", "We haven't compared a gradient at Pt1, Pt2, Pt3, Pt4 and Pt5 with measurement, so the known error doesn't cover it.", "The gradients are those of the magnetic state, whose order, uneven filling of the orbitals or slight distortion can give a site a gradient or an asymmetry that the structure's symmetry forbids. Where it makes a site's atoms differ, the largest is given. Vzz runs from −8.52 to −7.65 at Pt4. An NQR line leaves out the hyperfine field of that order, which would split it.", "The remaining notes are on the crystal's structure and ground state.", "In its magnetic order, a distortion strains the crystal by up to 0.4% and shifts atoms by up to 0.02 Å, which is averaged out in the structure that is given."]}, "run_times": {"this_property": ["Our DFT code, r²SCAN single point with electric field gradients (32 atoms, 200 k-points, spin-polarised): 6.7 min on 16 vCPUs (Intel Xeon).", "Our DFT code, r²SCAN single point with electric field gradients on a coarser k-mesh as a check (32 atoms, 112 k-points, spin-polarised): 6.4 min on 16 vCPUs (Intel Xeon).", "Our DFT code, r²SCAN single point (32 atoms, 320 k-points, spin-polarised): 9.6 min on 16 vCPUs (Intel Xeon).", "Together these used 6.1 vCPU-hours."]}}